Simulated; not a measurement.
{"formula": "LaCo2Al5", "space_group": "Immm", "property": "orbital make-up of the electronic states", "method": {"name": "r²SCAN, with Löwdin's projections of the states", "program": "our DFT code", "known_error": "In our tests on 61 crystals, our DFT code and VASP agreed within 0.05 eV on a centre and 1 point on a share nine times in ten, but another choice of orbitals often changes a share by 10 to 60% of itself, and typically moves a centre by 0.1 eV, or by 0.3 for an early metal's d and 0.7 for a metal's p."}, "notes": ["Our DFT code projects the states on free atoms' orbitals, made orthogonal by Löwdin's method, and our own script averages over energy, so counts and shares are approximate.", "A shell's centre is the mean energy of the middle 80% of its filled states, over all its element's atoms, and its marks are the means around their 10% and 90% points. Its count includes its share of the bonds, so a formally empty shell has one too.", "Energies are from the Fermi level, and states are counted down to −12 eV, or −17 for La 5d and Al 3p. A shell may have gaps between its marks, so its centre is a mean and needn't be a level. Weight in a distant band can pull a mark far out, and the centre too.", "Densities of states are of both spins, and are converged to about 5%, except beside narrow peaks and in dips. Those at the Fermi level are averaged over about 0.1 eV, so beside a steep edge they take in its tail.", "The rest of the states lies in shells that aren't named, such as most elements' outer s, or in no orbital, as between the atoms. Most metals' empty p shells aren't projected on, so their neighbours' counts and shares take in part of that weight.", "The d shell of La is wide enough to take in part of the neighbours' states, so its weight in the filled states and at the Fermi level can be too high.", "The f shell of La is empty in the free atom, so its count is mixed in from other states, and its weight in the filled states and at the Fermi level depends much on the projection.", "The remaining notes are on the crystal's structure and ground state.", "r²SCAN puts the magnetic metals Cr, Fe and Co too low in energy beside many of their compounds, so one that has been made can seem unstable, most of all where that element is among its competing phases."], "values": {"filled_shells": {"La 5d": {"electrons_per_atom": 2.2, "centre_eV": -2.22, "lower_mark_eV": -5.8, "upper_mark_eV": -0.5}, "La 4f": {"electrons_per_atom": 0.2, "centre_eV": -1.34, "lower_mark_eV": -3.9, "upper_mark_eV": -0.2}, "Co 3d": {"electrons_per_atom": 8.1, "centre_eV": -1.55, "lower_mark_eV": -3.0, "upper_mark_eV": -0.5}, "Al 3p": {"electrons_per_atom": 2.2, "centre_eV": -3.33, "lower_mark_eV": -7.5, "upper_mark_eV": -0.7}}, "states_at_the_fermi_level_per_eV_per_atom": 0.53, "mean_states_per_eV_per_atom_in_ranges_from_the_fermi_level": {"−1.5 to 0 eV": 1.01, "−0.3 to 0 eV": 0.6, "0 to 0.3 eV": 0.45, "0 to 1.5 eV": 0.35}, "shares_at_the_fermi_level_percent": {"Co 3d": 44, "Al 3p": 32, "La 5d": 11, "La 4f": 2, "the rest": 9}, "states_at_the_fermi_level_per_eV_per_atom_of_its_element": {"La 5d": 0.48, "La 4f": 0.096, "Co 3d": 0.94, "Al 3p": 0.27}}, "structure": {"cell": {"a": 3.988, "b": 7.027, "c": 9.651}, "sites": [["La", "2a", 0, 0, 0], ["Co", "4j", 0.5, 0, 0.2654], ["Al", "2d", 0.5, 0, 0.5], ["Al", "8l", 0, 0.1882, 0.3351]], "relaxed_in": "r²SCAN", "starting_structure": "a calculated one from the Alexandria database"}, "ground_state": {"method": "r²SCAN", "program": "our DFT code", "energy_above_hull_meV_per_atom": 40, "magnetic_order": "none"}, "notes_on_the_results": {"notes": ["Within 1.5 eV of the Fermi level the density of states, per eV and atom and averaged over about 0.1 eV, is highest (1.66) at −1.30 eV. It stays above half of that from −2.43 to −0.88 eV, which reaches beyond those 1.5 eV. Within 1.5 eV of the Fermi level it is lowest (0.26) at +1.35 eV."]}, "run_times": {"this_property": ["Our DFT code, r²SCAN single point with density of states (8 atoms, 10×10×10 k-mesh, 19×19×19 k-mesh for the density of states): 37 s on 16 vCPUs (AMD EPYC)."]}}